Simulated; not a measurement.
{"formula": "GeS", "space_group": "P2_1/m", "property": "orbital make-up of the electronic states", "method": {"name": "r²SCAN+rVV10, with Löwdin's projections of the states", "program": "our DFT code", "known_error": "In our tests on 61 crystals, our DFT code and VASP agreed within 0.05 eV on a centre and 1 point on a share nine times in ten, but another choice of orbitals often changes a share by 10 to 60% of itself, and typically moves a centre by 0.1 eV, or by 0.3 for an early metal's d and 0.7 for a metal's p."}, "notes": ["Our DFT code projects the states on free atoms' orbitals, made orthogonal by Löwdin's method, and our own script averages over energy, so counts and shares are approximate.", "A shell's centre is the mean energy of the middle 80% of its filled states, over all its element's atoms, and its marks are the means around their 10% and 90% points. Its count includes its share of the bonds, so a formally empty shell has one too.", "Energies are from the valence-band top, and states are counted down to −17 eV. A shell may have gaps between its marks, so its centre is a mean and needn't be a level. Weight in a distant band can pull a mark far out, and the centre too.", "The shares of the highest filled and the lowest empty state are means over any states that are degenerate with them. Those within 0.3 eV can differ, since a flatter band nearby can outweigh that state.", "The rest of the states lies in shells that aren't named, such as most elements' outer s, or in no orbital, as between the atoms."], "caution": "The crystal's structure or ground state is in some doubt; see the notes after the results.", "values": {"filled_shells": {"Ge 4s": {"electrons_per_atom": 1.7, "centre_eV": -7.74, "lower_mark_eV": -13.1, "upper_mark_eV": -1.6}, "Ge 4p": {"electrons_per_atom": 2.1, "centre_eV": null, "lower_mark_eV": null, "upper_mark_eV": -1.9}, "S 3p": {"electrons_per_atom": 4.4, "centre_eV": -3.87, "lower_mark_eV": -7.7, "upper_mark_eV": -1.8}}, "shares_within_0.3_eV_of_the_valence_band_top_percent": {"S 3p": 48, "Ge 4s": 37, "Ge 4p": 13, "the rest": 3}, "shares_within_0.3_eV_of_the_conduction_band_bottom_percent": {"Ge 4p": 45, "Ge 4s": 24, "S 3p": 17, "the rest": 15}, "shares_of_the_highest_filled_state_percent": {"S 3p": 49, "Ge 4s": 40, "Ge 4p": 9, "the rest": 2}, "shares_of_the_lowest_empty_state_percent": {"Ge 4p": 45, "Ge 4s": 24, "S 3p": 16, "the rest": 16}}, "structure": {"cell": {"a": 4.495, "b": 3.636, "c": 5.639, "beta": 110.66}, "sites": [["Ge", "2e", 0.2421, 0.25, 0.389], ["S", "2e", 0.1326, 0.25, 0.7771]], "relaxed_in": "r²SCAN+rVV10", "starting_structure": "a calculated one from the Alexandria database"}, "ground_state": {"method": "r²SCAN+rVV10", "program": "our DFT code", "energy_above_hull_meV_per_atom": 50, "magnetic_order": "none"}, "notes_on_the_results": {"notes": ["Part of Ge 4p lies far down, among the s bands, which pull its lower mark down to −13.8 eV, and can pull its centre too, which comes out at −5.33 eV, so neither is given as a value.", "The remaining notes are on the crystal's structure and ground state.", "Another structure of this formula, a measured one (COD 2107064) in space group Pnma, whose strongest bonds, judged by their lengths, form layers, lies 30 meV per atom below the crystal.", "In r²SCAN+rVV10, a gap as narrow as this crystal's is often half the real one, or less."]}, "run_times": {"this_property": ["Our DFT code, r²SCAN+rVV10 single point with density of states (4 atoms, 336 k-points, 2,145-point k-mesh for the density of states): 8 s on 16 vCPUs (AMD EPYC)."]}}